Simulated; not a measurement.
{"step": "ScCp2Cl* → ScCp2* + Cl*", "abbreviations": {"Cp": "cyclopentadienyl, C5H5"}, "face": "Al₃Sc(111)", "about": "Part of a network of reactions for the thermal atomic layer deposition of Al3Sc on itself. The slab was cut from the crystal at rev-vdW-DF2's lattice (a = 4.094 Å), and is 7.3 Å thick, with its lowest 50% of atoms held and Al and Sc outermost. In rev-vdW-DF2 it had the lowest surface energy of 9 endings of 5 low-index faces that aren't polar, each in its smallest cell, at chemical potentials midway between those of the film's equilibria with its two neighbouring solids. In rev-vdW-DF2's tests of this slab with Cl, CO and an adatom, a finer k-mesh than the energies' moved an energy of adsorption by up to 0.03 eV (2.3%), a wider cell (where the site was the same) by 0.04 eV (2.8%), and more held layers by 0.11 eV (7.6%), where the percentages are of those energies' mean size.", "method": "Plane-wave PAW DFT in our DFT code. rev-vdW-DF2 made the structures and vibrations, from starts that learned potentials proposed, and r²SCAN+rVV10, optB88-vdW and RPBE are single points on those structures. optB88-vdW is close kin to rev-vdW-DF2, so their agreement shows little, and RPBE has no dispersion, so it binds large fragments too weakly. A star marks what is adsorbed. Each fragment is alone in its cell on a clean face, where a film that grows is crowded and rough. Energies are electronic, with no zero-point energy unless they say so. The slab is Al84Sc28, with its lowest 56 atoms held, in a cell of 2.03 nm² by 27.5 Å, with a dipole correction. Its k-mesh is 2×2 shifted for structures and 2×2 shifted for energies, which are extrapolated from a Gaussian smearing of 0.2 eV. Each energy had a search for lower electronic states. rev-vdW-DF2's also tested for a magnet, and the other methods have spin only where it found one. Wavenumbers are with the slab held still, so by the reduced mass the stretch of a bond to one of its atoms is too low, by up to about half where that atom is much the lighter. Reactants and products are each at their lowest found, and apart, from runs that aren't among those timed here. For a metal complex that any cycle doses, a whole silane, H2, O2, O3 and N2O, that is only among the forms in which it lands from the gas. Free molecules and solids were relaxed in rev-vdW-DF2 too, in cells and meshes of their own, and each method has one cutoff for them and the slab. Atoms count as bonded within 1.22 times the sum of their covalent radii plus 0.1 Å, and hollows of different stacking aren't told apart.", "search": "The learned potential PET-MAD began 18 scans and 40 guesses with the bonds half made, and refined the lowest, which it also tried at 24 other places. Another learned potential climbed from 32 copies of the lowest tops. DFT tried 5 of the lowest paths, and a lower one may exist. Moves between sites and conformers are taken to be faster than the step. One calculator jumped between all these structures, which is the likely cause of any warning on its trajectory's energy.", "known_errors": ["Against 15 barriers of small molecules on Ru, Rh, Ir and NiAl, derived from measurements (three are those of functionals that match molecular beams, one of them RPBE), the mean absolute error was 0.41 eV (46% of the mean size) in rev-vdW-DF2, 0.50 (55%) in r²SCAN+rVV10, 0.35 (39%) in optB88-vdW and 0.16 (18%) in RPBE. On average rev-vdW-DF2 put the 7 from the gas 0.56 eV (77%) too low, the 5 splittings on the surface 0.29 eV (31%) too low and the 3 recombinations 0.28 eV (22%) too high. In rev-vdW-DF2, 29 differences between them of over 0.2 eV (0.87 on average) were 58% off, and 86% had the right sign. So rev-vdW-DF2 missed our pass mark (0.2 eV and 25%, with differences under 50% off and 85% right in sign). RPBE met it. Trends between faces are barely tested. No measured case had a halogen, a precursor or a large ligand, or was on Mo or a silicide.", "In all 26 whole reactions that were checked against tabulated enthalpies (of metal halides, carbonyls and RuO₄), all four methods put the way from the gaseous precursor to the film too far uphill, by a mean 1.6 to 1.9 eV a molecule (47% to 57% of the mean size). Their spread doesn't show this error, and how it's shared among the steps is unknown.", "A random 162 steps were searched again on PET-MAD alone, about three times as hard and from another seed. In rev-vdW-DF2 its top was over 0.1 eV lower (about 14% of a typical barrier) in 24, and that much higher in 11. Only 10 of the lower ones were converged saddles that lead to the products, and those were at most 0.5 eV lower.", "As a test of the program alone, VASP made r²SCAN+rVV10 single points on the same structures for 1099 steps of smaller fragments without spin. Its barriers differed from our DFT code's by a mean 0.004 eV (0.6% of their mean size), and by at most 0.03."], "outcome": "The top is a saddle that was converged on DFT's forces, with a negative curvature along its mode. DFT relaxations from its two sides gave the structures before and after it. Those could stop at 0.05 eV/Å, so either may be a shelf and no true minimum.", "top_above_the_reactants_eV": {"rev-vdW-DF2": 0.23, "r²SCAN+rVV10": 0.25, "optB88-vdW": 0.29, "RPBE": 0.49, "range": "0.26 eV, 83% of their mean size (0.06 eV without RPBE)"}, "top_above_the_free_molecule_eV": {"rev-vdW-DF2": -1.17, "r²SCAN+rVV10": -1.16, "optB88-vdW": -1.22, "RPBE": 0.32, "range": "1.54 eV, 159% of their mean size (0.06 eV without RPBE)", "signs": "differ, but only by RPBE's"}, "reaction_energy_eV": {"rev-vdW-DF2": -0.01, "r²SCAN+rVV10": 0.01, "optB88-vdW": 0.11, "RPBE": 0.45, "range": "0.46 eV, 317% of their mean size (0.12 eV without RPBE)", "signs": "too near zero to tell"}, "rates": {"about": "By transition-state theory, at kT/h over the highest in free energy of the top and the two sides, with no tunnelling, diffusion or count of equivalent paths. Where two fragments meet, a constant is per site, and is to be multiplied by both coverages. The adsorbate's atoms vibrate harmonically on a rigid slab, with imaginary modes and those under 50 cm⁻¹ raised to that, which understates the entropy of what is loosely bound.", "°C": [200, 300, 400], "forward": {"rev-vdW-DF2_zero_point_change_to_the_top_eV": -0.03, "rev-vdW-DF2_prefactor_over_the_top_at_300_°C_per_s": "2.0e+12", "log10_rate_constant_per_s": {"rev-vdW-DF2": [10.1, 10.5, 10.8], "r²SCAN+rVV10": [9.9, 10.4, 10.7], "optB88-vdW": [9.5, 10.0, 10.4], "RPBE": [7.5, 8.3, 8.9], "range": [2.6, 2.2, 1.9], "range_without_RPBE": [0.6, 0.5, 0.4]}}, "backward": {"rev-vdW-DF2_zero_point_change_to_the_top_eV": 0.02, "rev-vdW-DF2_prefactor_over_the_top_at_300_°C_per_s": "3.7e+12", "log10_rate_constant_per_s": {"rev-vdW-DF2": [9.8, 10.3, 10.6], "r²SCAN+rVV10": [9.8, 10.3, 10.6], "optB88-vdW": [10.5, 10.8, 11.1], "RPBE": [12.0, 12.1, 12.2], "range": [2.2, 1.8, 1.6], "range_without_RPBE": [0.7, 0.5, 0.5]}}, "from_the_gas": {"about": "Of an ideal gas that is trapped at every collision, and then either leaves or takes this step, on 15 sites a nm².", "collisions_per_site_and_s_at_10_Pa": [5600.0, 5100.0, 4700.0], "log10_chance_per_collision": {"rev-vdW-DF2": [0.0, 0.0, 0.0], "r²SCAN+rVV10": [0.0, 0.0, 0.0], "optB88-vdW": [0.0, 0.0, 0.0], "RPBE": [-9.1, -8.4, -7.8], "range": [9.1, 8.4, 7.8], "range_without_RPBE": [0.0, 0.0, 0.0]}}}, "in_rev-vdW-DF2": {"apart": {"ScCp2Cl*": "Cl to 1 Sc", "ScCp2*": "Sc to 3 Al and 1 Sc; C to 1 Sc (×5)", "Cl*": "Cl to 1 Al and 1 Sc"}, "along_the_path": {"before": {"eV_against_the_top_on_the_structures_mesh": -0.15, "parting_Sc1–Cl22_Å": 2.71, "bonded": "Sc to 2 Al; C to 1 Sc; H to 1 Sc; Cl to 1 Al and 1 Sc"}, "top": {"eV_against_the_top_on_the_structures_mesh": 0.0, "parting_Sc1–Cl22_Å": 3.58, "bonded": "Sc to 2 Al and 1 Sc; C to 1 Sc; H to 1 Sc; Cl to 1 Al and 1 Sc"}, "after": {"eV_against_the_top_on_the_structures_mesh": -0.01, "parting_Sc1–Cl22_Å": 4.12, "bonded": "Sc to 1 Al and 1 Sc; C to 1 Sc; H to 1 Sc; Cl to 1 Al and 1 Sc"}}, "at_the_top": {"bonds_to_the_slab_Å": {"Sc1–Al(s)": [3.17, 3.33], "Sc1–Sc(s)": [3.69], "C4–Sc(s)": [2.73], "H5–Sc(s)": [2.17], "Cl22–Sc(s)": [2.56], "Cl22–Al(s)": [2.62]}, "own_bonds_Å": {"Sc1–C2": 2.5, "Sc1–C4": 2.51, "C2–C4": 1.42, "Sc1–C6": 2.52, "C4–C6": 1.42, "Sc1–C8": 2.48, "C6–C8": 1.41, "Sc1–C10": 2.46, "C2–C10": 1.41, "C8–C10": 1.43, "Sc1–C12": 2.51, "Sc1–C14": 2.5, "C12–C14": 1.42, "Sc1–C16": 2.49, "C14–C16": 1.42, "Sc1–C18": 2.51, "C16–C18": 1.41, "Sc1–C20": 2.5, "C12–C20": 1.42, "C18–C20": 1.42}, "bader_charge_e": -0.45, "bader_charges_e": {"Sc1": 1.6, "C2": -0.14, "C4": -0.27, "C6": -0.14, "C8": -0.13, "C10": -0.14, "C12": -0.15, "C14": -0.17, "C16": -0.16, "C18": -0.12, "C20": -0.16, "Cl22": -0.81}, "work_function_eV": {"clean": 4.43, "with_it": 3.94}, "d_band_centre_of_the_bonded_atoms_when_clean_eV": 1.96, "largest_move_of_a_slab_atom_Å": 0.17, "wavenumbers_cm-1": "30i 30 39 53 70 77 89 96 103 112 189 193 227 240 243 285 318 358 588 594 595 598 715 758 769 788 794 818 825 826 827 845 848 885 889 930 983 988 1010 1029 1039 1042 1056 1061 1127 1128 1223 1238 1344 1354 1363 1366 1416 1420 1425 1428 2807 3097 3112 3113 3124 3129 3133 3136 3149 3154", "structure_Å": "Sc1 0.00 0.00 2.89; C2 -1.67 1.80 3.36; H3 -1.47 2.82 3.02; C4 -2.36 0.80 2.61; H5 -3.07 1.04 1.79; C6 -2.44 -0.37 3.42; H7 -2.94 -1.29 3.13; C8 -1.77 -0.11 4.62; H9 -1.65 -0.81 5.45; C10 -1.28 1.23 4.59; H11 -0.73 1.73 5.38; C12 1.82 -1.71 3.16; H13 2.00 -2.50 2.43; C14 2.45 -0.43 3.18; H15 3.17 -0.06 2.46; C16 2.00 0.25 4.34; H17 2.31 1.25 4.64; C18 1.13 -0.61 5.04; H19 0.64 -0.38 5.99; C20 0.99 -1.81 4.30; H21 0.38 -2.67 4.57; Cl22 1.85 2.93 1.99; Sc(s) -2.13 0.49 -0.08; Al(s) 0.02 -1.44 0.07; Al(s) 0.54 1.32 -0.12; Sc(s) 3.30 2.41 -0.06; Al(s) 1.11 4.41 -0.05"}}, "notes": ["ScCp2Cl* is taken as it lands from the gas, with no full bond from its Sc to the slab. A form with one may be much lower, and may be the one in which it lands on another face.", "Whatever has over nine atoms other than H is in a wider cell than the rest. Each energy is taken against its own cell's clean slab."], "run_times": ["a search for a fragment's poses with the learned potential PET-MAD (134 atoms): 1,449 s on 16 vCPUs (Intel Xeon).", "a search for a step's saddles with the learned potential PET-MAD (134 atoms): 1,170 s on 16 vCPUs (Intel Xeon).", "rev-vdW-DF2 search for a saddle and its ends in our DFT code, with the learned potential PET-MAD choosing the steps, 2 runs (134 atoms): 993 to 1,529 s each on 16 vCPUs (AMD EPYC, Intel Xeon).", "rev-vdW-DF2 relaxation of a slab in our DFT code (112 atoms): 53 s on 16 vCPUs (AMD EPYC).", "rev-vdW-DF2 single point on a slab in our DFT code, with a search for lower electronic states, 3 runs (112 to 134 atoms): 47 to 405 s each on 16 vCPUs (AMD EPYC).", "r²SCAN+rVV10 single point on a slab in our DFT code, with a search for lower electronic states, 2 runs (112 to 134 atoms): 153 to 234 s each on 16 vCPUs (AMD EPYC, Intel Xeon).", "optB88-vdW single point on a slab in our DFT code, with a search for lower electronic states, 2 runs (112 to 134 atoms): 37 to 43 s each on 16 vCPUs (AMD EPYC).", "RPBE single point on a slab in our DFT code, with a search for lower electronic states, 2 runs (112 to 134 atoms): 37 to 50 s each on 16 vCPUs (AMD EPYC).", "searches for saddles and their ends with a learned potential, and not DFT (134 atoms): 8 s on one shared H100.", "rev-vdW-DF2 force constants of an adsorbate by finite differences in our DFT code, 4 runs (134 atoms): 689 to 1,588 s each on 16 vCPUs (AMD EPYC, Intel Xeon)."]}